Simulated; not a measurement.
{"material": "amorphous Zr₈₇Y₁₃ oxide", "nominal_atomic_percent": {"O": 65.93, "Y": 4.43, "Zr": 29.64}, "how_its_cells_were_made": "The learned potential PET-MAD-S 1.6 cooled 6 melts of about 99 atoms (starting temperature 3600 to 4400 K) at 80 to 830 K/ps, with its pressure corrected to DFT's, to 45% of their starting temperature, and then to 300 K in a few ps. VASP, in r²SCAN+rVV10 without spin, then relaxed each glass's atoms and volume at 0 K. Springs kept the hot anions from pairing. So fast a quench leaves more disorder than a real glass has, and the composition may really crystallise or unmix.", "cell": "Number 4 of 6. One cell's values scatter about the glass's.", "atoms_in_the_cell": {"O": 67, "Y": 6, "Zr": 29}, "structure": {"method": "A learned potential's quench, last relaxed in r²SCAN+rVV10 by our DFT code.", "cubic_cell_side_angstrom": 10.9, "positions_angstrom": {"O": [[2.82, 1.17, 1.08], [6.21, 4.37, 7.67], [10.15, 3.58, 7.64], [5.12, 9.48, 8.6], [8.14, 1.73, 1.83], [7.75, 2.44, 5.93], [5.25, 8.37, 0.22], [1.39, 1.44, 6.84], [6.52, 0.41, 7.05], [4.07, 10.7, 2.94], [5.31, 8.16, 4.82], [4.3, 5.62, 8.35], [4.53, 2.34, 7.16], [7.13, 5.19, 2.75], [8.56, 10.78, 3.6], [2.11, 4.06, 6.16], [4.02, 10.13, 6.13], [10.24, 1.06, 4.99], [3.42, 0.7, 8.77], [1.93, 5.58, 3.24], [0.57, 0.57, 2.12], [7.86, 9.23, 6.13], [7.63, 5.45, 5.82], [7.49, 0.16, 9.77], [2.46, 9.86, 10.62], [6.47, 6.21, 9.96], [6.3, 0.2, 4.66], [7.98, 7.59, 1.12], [1.7, 4.68, 0.74], [10.24, 5.81, 5.35], [10.58, 6.67, 10.32], [10.39, 8.79, 5.44], [9.96, 1.29, 10.1], [8.68, 10.17, 1.06], [10.87, 9.8, 10.23], [10.13, 5.82, 2.59], [3.07, 7.85, 8.18], [1.28, 2.93, 3.65], [0.65, 6.57, 7.91], [8.25, 7.4, 3.94], [8.89, 5.83, 8.24], [1.89, 10.64, 4.44], [9.67, 3.44, 3.81], [7.44, 2.86, 9.07], [10.39, 2.82, 1.3], [3.48, 8.16, 2.38], [5.9, 2.24, 3.2], [9.61, 0.02, 7.25], [3.02, 7.09, 10.64], [6.07, 7.42, 7.4], [1.15, 9.65, 7.76], [8.35, 8.54, 9.47], [4.42, 4.8, 0.47], [2.18, 8.04, 5.26], [5.29, 4.08, 4.93], [6.66, 3.47, 0.5], [10.86, 8.54, 2.51], [3.55, 3.28, 2.37], [5.61, 0.12, 0.62], [1.89, 4.4, 8.69], [3.58, 2.12, 4.7], [3.7, 5.92, 5.69], [4.58, 5.7, 2.89], [6.53, 9.33, 2.33], [1.63, 2.19, 9.95], [4.33, 2.87, 9.69], [9.23, 4.51, 10.45]], "Y": [[6.21, 7.29, 2.92], [5.64, 1.04, 8.94], [0.54, 7.23, 4.12], [1.21, 8.09, 9.67], [8.99, 7.31, 6.48], [0.2, 3.03, 5.71]], "Zr": [[5.64, 3.96, 2.22], [3.97, 9.81, 1.05], [3.12, 9.92, 7.89], [8.14, 3.88, 7.35], [8.24, 0.34, 5.72], [2.5, 5.9, 7.36], [5.79, 4.31, 9.7], [0.4, 4.3, 2.3], [3.26, 4.25, 4.4], [2.54, 1.25, 3.17], [0.5, 10.41, 5.98], [5.58, 5.72, 6.38], [2.66, 2.48, 7.97], [2.99, 3.11, 0.29], [6.65, 0.45, 2.63], [5.94, 9.29, 6.52], [8.54, 6.64, 10.31], [4.8, 7.45, 9.3], [7.08, 9.45, 0.15], [3.13, 6.16, 1.5], [9.31, 10.5, 9.18], [0.96, 0.53, 0.09], [9.01, 8.88, 2.6], [5.5, 2.02, 5.44], [8.62, 2.64, 0.02], [10.8, 5.0, 9.03], [3.48, 9.11, 4.34], [8.72, 5.28, 3.98], [9.85, 1.5, 2.92]]}}, "density": {"method": "The volume that VASP's r²SCAN+rVV10 gave after the learned potential's quench.", "known_error": "It was 4% from the measured density (root mean square) in 45 oxide glasses and dense films.", "g_per_cm3": 5.45}, "thermal_conductivity": {"method": "Calculated by the harmonic theory of Allen and Feldman, in r²SCAN+rVV10 without spin, by our plane-wave PAW DFT code. That relaxed the cell's atoms again at its volume, to 0.003 eV/Å, and found its force constants by perturbation theory, at 500 eV and Γ. They were interpolated to 4×4×4 wavevectors, with the long-ranged forces of the Born charges. A mode's diffusivity sums its couplings to the others by the heat flux, and we gave that sum's delta function a Gaussian's standard deviation of 1.1 meV, which is four spacings of the lower half of the modes. The modes have Bose–Einstein statistics, and the structure is frozen at every temperature. Anharmonicity, the long free paths of sound waves, any electrons' heat and a film's interfaces are left out.", "known_error": "It usually reads low, and it failed its check on films. For about 55 bulk oxide glasses at room temperature, it gave a median 0.8 of the measured value, and 0.65 to 1.1 for eight in ten. About a quarter of those were measured as diffusivities, which we multiplied by our own heat capacities. For 19 oxide and nitride films the median was 0.8 too, but that range was 0.5 to 1.6, and it predicted the changes between one laboratory's films no better than assuming none. In–Zn and In–Ga–Zn oxides read 0.45 to 0.75, and no oxide of Hf or Zr could be checked. Other temperatures are nearly unchecked, and the cold values can be much lower still, as Si₃N₄'s was at 100 K.", "at_300_k_w_per_m_k": 0.995, "along_x_y_and_z_at_300_k_w_per_m_k": [1.04, 1.01, 0.932], "by_temperature_w_per_m_k": {"100 K": 0.49, "150 K": 0.69, "200 K": 0.83, "250 K": 0.928, "300 K": 0.995, "400 K": 1.08, "500 K": 1.12, "600 K": 1.15}}, "dielectric_response": {"method": "Perturbation theory in r²SCAN+rVV10 by our DFT code, on a shifted 2×2×2 mesh, with the ions' part from the harmonic modes at Γ. One soft mode can dominate that part in a cell.", "known_error": "These weren't themselves checked against measurements. In 356 oxide cells both constants were a median 2% above those of a method in VASP, whose static constant erred by about 25% against measured oxides. That one was 1.6 to 1.8 times too high for five of nine films with much La or Zr, and only 0.4 to 0.6 of the four highest measured constants, those of Nb₂O₅, SrTa₂O₆, LaLuO₃ and a bismuth borate.", "electronic_dielectric_constant": 4.56, "static_dielectric_constant": 22.0, "mean_born_charges_e": {"O": -2.53, "Y": 3.99, "Zr": 5.03}}, "notes_on_the_results": {"remarks": ["1 of the 6 melts showed Bragg peaks at first, and ended amorphous only when cooled again, faster."]}, "run_times": ["r²SCAN+rVV10 relaxation, perturbation theory with a field and Allen–Feldman sums in our DFT code (102 atoms): 540 s on 16 vCPUs (AMD EPYC)."]}